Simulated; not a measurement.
{"material": "amorphous Hf₀.₆Si₀.₄O₂ on 4H-SiC", "family": "amorphous insulators on GaN and silicon carbide", "design": {"channel": "4H-SiC", "host": "Hf", "guest": "Si", "share": 0.4, "nitrogen": 0}, "what": "one cell of amorphous Hf₀.₆Si₀.₄O₂", "formula": "Hf21O70Si14", "method": "Quenched from the melt with the learned potential PET-MAD, which also gave the vibrations, and relaxed with its cell in r²SCAN (our DFT code). The gap with vibrations is from one snapshot, so its difference from the gap at rest is noisy. A gap is at Γ. It passes over one filled level for every 20 anions, and up to as many empty ones that are spread over fewer than ten atoms. The optical permittivity is from r²SCAN in VASP.", "check_against_measurements": {"summary": "Barriers for holes were compared with 18 photoemission values from three groups, mostly of simple oxides on GaN. A change of insulator within one group's values was 0.63 eV off, against 1.03 eV for predicting no change, but among the metal oxides alone it was hardly better than predicting no change. Barriers for electrons failed the same check (1.6 eV off, no better than no change), and oxynitrides, the interface's own dipole and the other properties are unchecked.", "properties": {"barrier for holes": {"bar": "missed, with an error in a change of 0.63 eV, where 0.5 was allowed and predicting no change gives 1.03", "least_change_taken_as_resolved": "0.65 eV"}}, "failed": {"barrier for electrons": "an error in a change of 1.63 eV, against a bar of 0.50 and 1.60 for predicting no change"}}, "caveats": ["The hybrid's gaps of these glasses can miss those of real films by about 2 eV either way. Silica's is 9.9 eV against a measured 8.9 (Afanas'ev and Stesmans, 2000), and MgO's barriers on GaN are 2.3 eV for holes and 0.1 for electrons, against a measured 1.2 and 2.8 (Supardan and colleagues, 2019)."], "caution": "Some of these results are doubtful; see the notes after them.", "quench_ps": 13.8, "partly_crystallised": false, "density_g_cm3": 5.959, "optical_permittivity_zz": 3.141, "gap_ev": {"r2scan": 4.895, "hse06": 6.016, "dielectric_dependent_pbe0": 7.452, "dielectric_dependent_pbe0_with_vibrations": 7.07}, "cations": {"Hf": {"anions_around": 6.095, "median_bond_angstrom": 2.088}, "Si": {"anions_around": 4.071, "median_bond_angstrom": 1.629}}, "largest_force_left_ev_angstrom": 0.031, "structure_from_learned_potential": {"lattice_angstrom": [[11.391, 0.0, 0.0], [0.0, 11.391, 0.0], [0.0, 0.0, 11.391]], "sites_fractional": [["O", 0.4355, 0.3436, 0.5731], ["Hf", 0.9158, 0.1702, 0.8683], ["Si", 0.421, 0.3893, 0.2479], ["O", 0.6315, 0.1316, 0.9568], ["Hf", 0.8681, 0.3628, 0.6531], ["Hf", 0.5987, 0.0656, 0.5263], ["O", 0.0214, 0.6276, 0.9032], ["O", 0.691, 0.5878, 0.2174], ["O", 0.627, 0.9015, 0.8751], ["O", 0.0447, 0.0439, 0.1732], ["O", 0.6618, 0.2274, 0.1677], ["O", 0.7248, 0.5476, 0.8634], ["O", 0.1586, 0.2401, 0.2569], ["Si", 0.6975, 0.0046, 0.9389], ["O", 0.5416, 0.8965, 0.5151], ["Si", 0.1542, 0.3754, 0.1901], ["Hf", 0.802, 0.7182, 0.3007], ["Si", 0.1435, 0.1167, 0.4921], ["Hf", 0.5172, 0.6427, 0.1667], ["Hf", 0.5583, 0.7196, 0.5001], ["O", 0.5289, 0.8363, 0.135], ["O", 0.4914, 0.6978, 0.8075], ["O", 0.8304, 0.7442, 0.9269], ["O", 0.88, 0.6921, 0.1548], ["O", 0.8199, 0.0295, 0.8704], ["Hf", 0.6534, 0.7308, 0.8475], ["Si", 0.4872, 0.4505, 0.6501], ["O", 0.2942, 0.2847, 0.7591], ["O", 0.3484, 0.8811, 0.3365], ["Si", 0.5594, 0.1732, 0.2502], ["O", 0.8992, 0.7937, 0.4361], ["O", 0.0349, 0.8578, 0.8426], ["O", 0.012, 0.7193, 0.6258], ["O", 0.5518, 0.5437, 0.5648], ["O", 0.0547, 0.4202, 0.2919], ["Si", 0.1588, 0.1011, 0.2375], ["O", 0.892, 0.4645, 0.046], ["Hf", 0.174, 0.6978, 0.1181], ["Si", 0.9345, 0.4489, 0.3669], ["O", 0.1831, 0.6946, 0.7439], ["O", 0.6151, 0.6652, 0.0173], ["O", 0.7225, 0.9625, 0.0753], ["O", 0.7236, 0.634, 0.4527], ["Si", 0.2561, 0.418, 0.7474], ["Hf", 0.1173, 0.8718, 0.6811], ["O", 0.3896, 0.7288, 0.5481], ["O", 0.3653, 0.5101, 0.7075], ["O", 0.3053, 0.8815, 0.7002], ["O", 0.561, 0.4142, 0.7643], ["Hf", 0.0583, 0.5687, 0.7315], ["O", 0.7054, 0.8648, 0.2818], ["O", 0.1718, 0.5777, 0.455], ["O", 0.1481, 0.5216, 0.1158], ["O", 0.4396, 0.2482, 0.2232], ["O", 0.1711, 0.837, 0.5102], ["Hf", 0.0439, 0.4455, 0.9712], ["O", 0.1608, 0.4429, 0.6392], ["Hf", 0.365, 0.896, 0.1717], ["Si", 0.9099, 0.0754, 0.5871], ["O", 0.7023, 0.7445, 0.6664], ["O", 0.0311, 0.8077, 0.0499], ["O", 0.5114, 0.4164, 0.3536], ["Hf", 0.7801, 0.5938, 0.0537], ["O", 0.2137, 0.2426, 0.5082], ["O", 0.1228, 0.7543, 0.2659], ["O", 0.1181, 0.3191, 0.063], ["O", 0.73, 0.3747, 0.5505], ["O", 0.0016, 0.1269, 0.4875], ["O", 0.1801, 0.0513, 0.3706], ["O", 0.6035, 0.1679, 0.3835], ["Hf", 0.3395, 0.9135, 0.5057], ["Si", 0.6328, 0.9256, 0.1775], ["Hf", 0.1637, 0.4081, 0.4527], ["O", 0.8359, 0.2273, 0.0103], ["O", 0.5374, 0.0338, 0.2093], ["O", 0.9851, 0.3877, 0.4902], ["O", 0.0625, 0.0957, 0.9153], ["O", 0.768, 0.3227, 0.7921], ["O", 0.936, 0.5904, 0.3848], ["O", 0.4511, 0.4809, 0.145], ["O", 0.918, 0.187, 0.6832], ["O", 0.2453, 0.8555, 0.0382], ["O", 0.3451, 0.7076, 0.1596], ["Hf", 0.1093, 0.9735, 0.0293], ["Hf", 0.6642, 0.4611, 0.417], ["Hf", 0.0757, 0.7189, 0.4253], ["Si", 0.675, 0.415, 0.8493], ["O", 0.5243, 0.6831, 0.3403], ["O", 0.2009, 0.0429, 0.6008], ["O", 0.8912, 0.5419, 0.6554], ["O", 0.1912, 0.4844, 0.8536], ["O", 0.2585, 0.0469, 0.1467], ["O", 0.4059, 0.0764, 0.4927], ["Hf", 0.3721, 0.1909, 0.6258], ["Hf", 0.3514, 0.7135, 0.7157], ["O", 0.775, 0.0602, 0.5494], ["O", 0.2771, 0.4111, 0.2791], ["Hf", 0.8412, 0.6965, 0.5783], ["O", 0.5312, 0.1377, 0.6671], ["Si", 0.6957, 0.2384, 0.0302], ["Si", 0.9711, 0.7631, 0.927], ["O", 0.8083, 0.4069, 0.3279], ["O", 0.9876, 0.3942, 0.8067], ["O", 0.6467, 0.3644, 0.9808], ["O", 0.9698, 0.9606, 0.6405]]}, "structure_after_r2scan": {"lattice_angstrom": [[11.451, -0.069, -0.122], [-0.069, 11.198, 0.238], [-0.122, 0.238, 11.441]], "sites_fractional": [["O", 0.4255, 0.3412, 0.576], ["Hf", 0.9215, 0.1825, 0.8672], ["Si", 0.4198, 0.3877, 0.2465], ["O", 0.6324, 0.136, 0.9534], ["Hf", 0.8602, 0.3635, 0.6438], ["Hf", 0.5928, 0.0692, 0.5297], ["O", 0.02, 0.6215, 0.8981], ["O", 0.6934, 0.5837, 0.2246], ["O", 0.6283, 0.9053, 0.8708], ["O", 0.0429, 0.0351, 0.1937], ["O", 0.6647, 0.2272, 0.165], ["O", 0.7227, 0.5535, 0.8584], ["O", 0.1534, 0.2361, 0.2727], ["Si", 0.7, 0.0101, 0.9324], ["O", 0.5415, 0.8991, 0.5109], ["Si", 0.1551, 0.3732, 0.1987], ["Hf", 0.8058, 0.7243, 0.3002], ["Si", 0.1357, 0.1165, 0.5031], ["Hf", 0.5204, 0.6445, 0.1668], ["Hf", 0.5634, 0.7195, 0.5025], ["O", 0.5332, 0.8361, 0.131], ["O", 0.4929, 0.6977, 0.8038], ["O", 0.8319, 0.742, 0.925], ["O", 0.8715, 0.7047, 0.1509], ["O", 0.8185, 0.0393, 0.8637], ["Hf", 0.6541, 0.7335, 0.8433], ["Si", 0.4815, 0.4483, 0.6491], ["O", 0.2945, 0.2778, 0.7678], ["O", 0.3573, 0.8808, 0.3302], ["Si", 0.5589, 0.1735, 0.2431], ["O", 0.9072, 0.7971, 0.4298], ["O", 0.0279, 0.8491, 0.8248], ["O", 0.0225, 0.7119, 0.6143], ["O", 0.5495, 0.5425, 0.5639], ["O", 0.056, 0.4189, 0.2959], ["Si", 0.1573, 0.0958, 0.2552], ["O", 0.8968, 0.469, 0.0527], ["Hf", 0.1811, 0.6987, 0.1181], ["Si", 0.934, 0.4493, 0.3623], ["O", 0.1864, 0.6955, 0.746], ["O", 0.6168, 0.6639, 0.0175], ["O", 0.7256, 0.9639, 0.0706], ["O", 0.7332, 0.6419, 0.4595], ["Si", 0.2538, 0.4122, 0.753], ["Hf", 0.1181, 0.8714, 0.6751], ["O", 0.3939, 0.7261, 0.5445], ["O", 0.3611, 0.5073, 0.7062], ["O", 0.3121, 0.8825, 0.6875], ["O", 0.556, 0.4124, 0.7653], ["Hf", 0.0612, 0.5687, 0.7314], ["O", 0.7047, 0.8699, 0.2825], ["O", 0.1777, 0.5788, 0.4559], ["O", 0.1504, 0.5213, 0.1195], ["O", 0.4394, 0.2481, 0.2144], ["O", 0.1737, 0.839, 0.5057], ["Hf", 0.0432, 0.4398, 0.9764], ["O", 0.1544, 0.4377, 0.6456], ["Hf", 0.372, 0.9033, 0.1671], ["Si", 0.9029, 0.0715, 0.5853], ["O", 0.702, 0.7502, 0.6629], ["O", 0.0374, 0.8034, 0.04], ["O", 0.5128, 0.4096, 0.3516], ["Hf", 0.7799, 0.5936, 0.0565], ["O", 0.2107, 0.2413, 0.517], ["O", 0.1293, 0.7572, 0.2608], ["O", 0.1211, 0.3147, 0.0742], ["O", 0.728, 0.3806, 0.54], ["O", 0.9953, 0.1271, 0.4861], ["O", 0.1834, 0.0457, 0.3906], ["O", 0.5955, 0.162, 0.3781], ["Hf", 0.3421, 0.9095, 0.4965], ["Si", 0.6357, 0.9284, 0.1718], ["Hf", 0.1606, 0.4077, 0.4599], ["O", 0.8391, 0.2273, 0.0095], ["O", 0.5368, 0.0346, 0.1974], ["O", 0.9822, 0.3923, 0.4916], ["O", 0.0597, 0.0948, 0.9266], ["O", 0.7648, 0.3294, 0.7859], ["O", 0.9402, 0.5934, 0.3703], ["O", 0.4485, 0.4841, 0.143], ["O", 0.9144, 0.1831, 0.6793], ["O", 0.2476, 0.8672, 0.0394], ["O", 0.3507, 0.7117, 0.1597], ["Hf", 0.1069, 0.9782, 0.0478], ["Hf", 0.6633, 0.4752, 0.4016], ["Hf", 0.0794, 0.7197, 0.4203], ["Si", 0.6743, 0.4187, 0.8447], ["O", 0.5351, 0.6689, 0.3443], ["O", 0.1783, 0.047, 0.6231], ["O", 0.8913, 0.5438, 0.6598], ["O", 0.1898, 0.4781, 0.8561], ["O", 0.2534, 0.0497, 0.1617], ["O", 0.3978, 0.0784, 0.5019], ["Hf", 0.3689, 0.1838, 0.6381], ["Hf", 0.3531, 0.7115, 0.7108], ["O", 0.7673, 0.0628, 0.5477], ["O", 0.2796, 0.4072, 0.2814], ["Hf", 0.8468, 0.7122, 0.5817], ["O", 0.53, 0.136, 0.6724], ["Si", 0.7004, 0.2389, 0.0285], ["Si", 0.972, 0.7591, 0.9202], ["O", 0.8075, 0.4063, 0.3258], ["O", 0.9874, 0.3672, 0.824], ["O", 0.6536, 0.3694, 0.9793], ["O", 0.9544, 0.9425, 0.6259]]}, "notes_on_the_results": {"known_limit": "Against 12 measured cases on GaN and SiC, ten of this method's conduction edges were within about 0.8 eV, as often high as low. MgO's was about 3 eV too low, and that of an oxide of Al and Ti 1.5 eV too high. So a change in the barrier for electrons between insulators was no better than predicting none. "}, "run_times": ["r²SCAN and HSE06 on the channel's crystal in our DFT code (8 atoms): 8 s on 16 vCPUs (Intel Xeon).", "melt, quench and vibrations of the glass with PET-MAD, 6 runs (105 atoms): 1,187 to 1,259 s each on 4 vCPUs (Intel Xeon).", "r²SCAN relaxation of the glass in our DFT code, 6 runs (105 atoms): 178 to 429 s each on 16 vCPUs (AMD EPYC, Intel Xeon).", "levels of the glass in our DFT code, once with HSE06 and twice with dielectric-dependent PBE0, 6 runs (105 atoms): 356 to 573 s each on 16 vCPUs (AMD EPYC, Intel Xeon).", "melt and quench of the insulator on the channel with PET-MAD, 10 runs (279 atoms): 762 to 1,718 s each on 16 vCPUs (AMD EPYC, Intel Xeon).", "r²SCAN relaxation of the stack in our DFT code, 10 runs (375 atoms): 194 to 425 s each on 16 vCPUs (AMD EPYC, Intel Xeon)."]}